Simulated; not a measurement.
{"formula": "CaNb2O6", "space_group": "Pbcn", "property": "the gap in a hybrid made for molecules, with unscreened exchange at long range", "method": {"name": "a long-range corrected hybrid, starting from the crystal as relaxed in r²SCAN", "program": "dft", "settings": {"hybrid": "LC-wPBE"}, "run_in": "LC-ωPBE", "as_run": ["The DFT code calculated the crystal as relaxed in r²SCAN, with no atom moved, in LC-ωPBE, which has no exact exchange at short range and 100% at long range, on PBE."], "in_general": "CAM-B3LYP (Yanai et al., 2004) and LC-ωPBE (Vydrov and Scuseria, 2006) lack a crystal's screening. Spin–orbit coupling and zero-point motion are left out. Allowing for those, in our tests CAM-B3LYP's gaps were 1 to 3 eV too wide in semiconductors and main-group oxides, and LC-ωPBE's 4 to 5, reaching 5 and 7 with partly filled d shells. CAM-B3LYP was within about 1 eV in alkali halides and alkaline-earth fluorides. The DFT code gives the levels and the moments. Our own scripts find the band edges, taking levels between the k-mesh's points from a like hybrid of shorter range."}, "notes": ["The DFT code calculated the crystal as relaxed in r²SCAN, with no atom moved, in LC-ωPBE, which has no exact exchange at short range and 100% at long range, on PBE."], "values": {"band_gap_by_LC-ωPBE_in_eV": 10.99}, "structure": {"cell": {"a": 15.001, "b": 5.784, "c": 5.218}, "sites": [["Ca", "4c", 0, 0.2221, 0.25], ["Nb", "8d", 0.1651, 0.3138, 0.7009], ["O", "8d", 0.0884, 0.0986, 0.5954], ["O", "8d", 0.0997, 0.4304, 0.9916], ["O", "8d", 0.243, 0.3599, 0.3766]], "relaxed_in": "r²SCAN", "starting_structure": "a measured one from the Crystallography Open Database"}, "notes_on_the_results": {"notes": ["Band gap (LC-ωPBE): 10.99 eV, indirect, from a point near k = (0, 0, 0.32) to Γ. The least direct gap is 11.03 eV, at Γ. r²SCAN's own gap is 4.22 eV, and its least direct gap is 4.31 eV. Here k is in the reciprocal axes of the conventional cell."]}, "run_times": {"this_calculation": ["LC-ωPBE single point (36 atoms, 12 k-points): 2.1 min on 16 vCPUs (AMD EPYC).", "The DFT code, double-range-separated hybrid single point with band energies (36 atoms, 12 k-points, bands at 7 k-points): 2.2 min on 16 vCPUs (AMD EPYC).", "Together these used 70 vCPU-minutes."]}}